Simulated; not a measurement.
{"formula": "Pd5Cu7", "space_group": "C2/m", "property": "relaxed structure and formation energy", "method": {"name": "r²SCAN", "program": "dft", "known_error": "On alloys and other crystals with few anions or none in our tests, it missed measured formation enthalpies by 0.05 eV per atom and volumes by 1.5% on average. Its competing phases and elements may have used any of our builds. Put on one zero, their energies agreed within 0.13 meV per atom in nine of ten, but about one magnetic run in fifty ended in another state."}, "notes": ["A learned potential took the relaxation's first steps, and DFT finished it. No distortion of lower symmetry was looked for, except any that an order of spins or orbitals brings, so the crystal may be unstable against one.", "The hull is built from a list of measured and predicted phases of these elements, in the same method. Most of those were relaxed by a learned potential and then loosely by DFT, which in a few left the potential's cell as it was.", "In our tests the cohesive energies of 22 transition metals missed by 0.4 eV per atom on average, and a compound carries its elements' errors in proportion.", "The states at the Fermi level are averaged over about 0.1 eV.", "A label such as Pd1 counts that element's sites, in the structure's order.", "The formation energy is relative to fcc Pd (ferromagnetic in r²SCAN, unlike the real metal; the moments lower that metal by about 10 meV per Pd atom) and fcc Cu.", "Our list of phases has no other structure of this formula, so none was compared."], "structure": {"cell": {"a": 11.127, "b": 3.714, "c": 8.398, "beta": 115.91}, "sites": [["Pd", "2a", 0, 0, 0], ["Pd", "4i", 0.1565, 0, 0.4933], ["Pd", "4i", 0.2544, 0, 0.2435], ["Cu", "2d", 0, 0.5, 0.5], ["Cu", "4i", 0.0838, 0, 0.7558], ["Cu", "4i", 0.3332, 0, 0.9999], ["Cu", "4i", 0.4204, 0, 0.7523]], "relaxed_in": "r²SCAN", "before_relaxation": {"source": "a calculated one from the Alexandria database", "space_group": "C2/m", "cell": {"a": 11.13, "b": 3.786, "c": 8.515, "beta": 115.73}, "sites": [["Pd", "2a", 0, 0, 0], ["Pd", "4i", 0.1572, 0, 0.4942], ["Pd", "4i", 0.2546, 0, 0.2442], ["Cu", "2d", 0, 0.5, 0.5], ["Cu", "4i", 0.0835, 0, 0.7556], ["Cu", "4i", 0.3327, 0, 0.9989], ["Cu", "4i", 0.42, 0, 0.7521]]}}, "values": {"formation_energy_eV_per_atom": -0.099, "energy_above_hull_meV_per_atom": 20, "cohesive_energy_eV_per_atom": 4.08, "band_gap_eV": 0.0, "states_at_fermi_level_per_eV_per_atom": 0.35, "unenhanced_sommerfeld_coefficient_mJ_per_K2_per_mol_of_atoms": 0.81, "density_g_per_cm3": 10.4, "volume_Å3_per_atom": 13.0, "magnetic_order": "none", "dimensions_of_bonding": 3, "is_polar": false, "nearest_neighbours_Å": {"Pd–Cu": 2.55, "Cu–Cu": 2.59}, "neighbours": {"Pd1": "10 Cu (2 at 2.60, 4 at 2.62 and 4 at 2.64 Å) and 2 Pd at 2.67 Å [cuboctahedron]", "Pd2": "7 Cu at 2.56 to 2.79 Å and 5 Pd (2 at 2.72 and 3 at 2.75 Å) [cuboctahedron]", "Pd3": "8 Cu at 2.55 to 2.70 Å and 4 Pd (1 at 2.67, 2 at 2.72 and 1 at 2.75 Å) [cuboctahedron]", "Cu1": "6 Pd (4 at 2.56 and 2 at 2.64 Å) and 6 Cu (2 at 2.63 and 4 at 2.68 Å) [cuboctahedron]", "Cu2 and Cu3": "5 Pd at 2.55 to 2.66 Å and 7 Cu at 2.59 to 2.68 Å [cuboctahedron]", "Cu4": "5 Cu at 2.59 to 2.65 Å and 7 Pd at 2.62 to 2.79 Å [cuboctahedron]"}, "lowest_mixture_of_other_formulas": [{"formula": "Pd3Cu4", "space_group": "R-3", "share_of_atoms": 0.933, "formation_energy_eV_per_atom": -0.121, "structure_is_from": "Alexandria"}, {"formula": "PdCu3", "space_group": "P4/mmm", "share_of_atoms": 0.067, "formation_energy_eV_per_atom": -0.102, "structure_is_from": "the Materials Project"}], "energy_above_that_mixture_meV_per_atom": 20}, "notes_on_the_results": {"notes": ["The relaxed crystal is itself among the listed phases, one from Alexandria.", "No lower state came from starting with parallel spins."]}, "run_times": {"relaxation_and_ground_state": ["The learned potential PET-MAD, first guess at the structure, which DFT may not use (12 atoms): 17 s on 4 vCPUs (AMD EPYC).", "r²SCAN single point, 2 runs (12 atoms): 17 s (240 k-points, light settings) and 20 s (72 k-points, spin-polarised) on 4 vCPUs (AMD EPYC).", "r²SCAN single point, 3 runs (12 atoms): from 11 s (240 k-points, spin-polarised, light settings) to 16 s (675 k-points) on 16 vCPUs, summing to 40 s.", "r²SCAN relaxation, 2 runs (12 atoms): 19 s (240 k-points, 7 steps) and 33 s (675 k-points, 5 steps) on 16 vCPUs (AMD EPYC).", "r²SCAN single point with band energies (12 atoms, 288 k-points, bands at 424 k-points): 28 s on 16 vCPUs (AMD EPYC).", "Together these used 36 vCPU-minutes."]}}